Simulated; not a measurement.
{"formula": "Pb10O4(BO3)3I3", "space_group": "Cc", "property": "spin–orbit splittings at the band edges", "method": {"name": "r²SCAN with spin–orbit coupling", "program": "dft", "known_error": "In our tests on 11 semiconductors with no atom heavier than tellurium, r²SCAN's split-off energies were typically 5% under the measured ones (in Carrier and Wei, arXiv:cond-mat/0403409), while its gaps are usually too narrow, and its spin splittings have had only one test against measurement (Sakano et al., arXiv:1205.3005)."}, "notes": ["The bands, and so the gap, were made self-consistent with spin–orbit coupling, with no atom moved.", "Coordinates of k are in the reciprocal axes of the conventional cell.", "The remaining notes are on the crystal's structure and ground state.", "The gap in r²SCAN is typically 20 to 30% too narrow, by our tests.", "With spin–orbit coupling a gap in r²SCAN is usually too narrow, so it needn't be nearer the real one than the gap without."], "caution": "The crystal's structure or ground state is in some doubt; see the notes after the results.", "structure": {"cell": {"a": 16.91, "b": 9.132, "c": 17.2, "beta": 115.8}, "sites": [["Pb", "4a", 0, 0.0266, 0], ["Pb", "4a", 0.0603, 0.4706, 0.7936], ["Pb", "4a", 0.112, 0.3203, 0.598], ["Pb", "4a", 0.1708, 0.0317, 0.8902], ["Pb", "4a", 0.183, 0.2535, 0.2318], ["Pb", "4a", 0.2559, 0.3537, 0.4518], ["Pb", "4a", 0.2971, 0.3353, 0.829], ["Pb", "4a", 0.3696, 0.2508, 0.0576], ["Pb", "4a", 0.388, 0.0422, 0.4056], ["Pb", "4a", 0.4342, 0.3377, 0.6867], ["B", "4a", 0.0276, 0.2526, 0.3884], ["B", "4a", 0.0812, 0.0854, 0.7088], ["B", "4a", 0.4743, 0.0881, 0.592], ["O", "4a", 0.0159, 0.3611, 0.1768], ["O", "4a", 0.0361, 0.2088, 0.4692], ["O", "4a", 0.0362, 0.1281, 0.6232], ["O", "4a", 0.0733, 0.0568, 0.2333], ["O", "4a", 0.0945, 0.3234, 0.3798], ["O", "4a", 0.1344, 0.182, 0.7697], ["O", "4a", 0.1969, 0.4644, 0.3169], ["O", "4a", 0.2539, 0.1524, 0.3647], ["O", "4a", 0.3045, 0.1418, 0.927], ["O", "4a", 0.3659, 0.442, 0.9638], ["O", "4a", 0.4248, 0.1816, 0.5272], ["O", "4a", 0.4499, 0.2751, 0.8181], ["O", "4a", 0.483, 0.0575, 0.0737], ["I", "4a", 0.1544, 0.353, 0.0073], ["I", "4a", 0.273, 0.048, 0.638], ["I", "4a", 0.3992, 0.35, 0.2862]], "relaxed_in": "r²SCAN", "starting_structure": "a measured one from the Crystallography Open Database"}, "values": {"r²SCAN_gap_without_the_coupling_eV": 2.76, "r²SCAN_gap_with_the_coupling_eV": 2.5, "valence_top_at": "near k = (0.08, 0.5, −0.04)", "conduction_bottom_at": "near k = (0.04, 0, −0.06)", "valence_spin_splitting_meV": 15, "conduction_spin_splitting_meV": 9, "conduction_spin_splitting_coefficient_α_eV_Å": 0.2}, "ground_state": {"method": "r²SCAN", "program": "dft", "energy_above_hull_meV_per_atom": 4, "magnetic_order": "none"}, "notes_on_the_results": {"notes": ["Without the coupling, neither edge is a threefold level that lies clear of the other bands, so no split-off energy is given.", "Spins at the valence edge: the band's two branches lie 15 meV apart. The edge lies 0.180 Å⁻¹ from the zone-boundary point k = (0.5, 0.5, 0), where time reversal makes them meet, and 21 meV higher than the band there. That is more than the splitting, so the edge has been moved by something else, and no linear coefficient describes it. Close to that point the band's branches part by 2αk, with α of 0.15 eV Å roughly along [1 3 1], 0.10 roughly along [1 −3 3], and next to nothing at right angles to both, which doesn't count as the edge's.", "Spins at the conduction edge: the band's two branches lie 8.6 meV apart. The edge lies 0.024 Å⁻¹ from Γ, where time reversal makes them meet, and under 1 meV lower than the band there. Near Γ they part by 2αk, with a linear coefficient α of 0.20 eV Å roughly along [0 0 1], 0.06 along [0 1 0], and next to nothing at right angles to both. The spins keep mostly to one axis, along [0 1 0]. Their component along it makes up 92% of their squared length, with each direction of k weighted by its splitting squared. Rashba's pattern makes up 51% of the spins' squared length, with the same weights.", "The remaining notes are on the crystal's structure and ground state.", "The ground state's band edges weren't searched for again with spin–orbit coupling, so its gap with that may be too wide."]}, "run_times": {"this_property": ["r²SCAN+SOC single point with band energies (58 atoms, 15 k-points, with a search for the band edges over many further k-points): 25 min on 16 vCPUs (Intel Xeon)."]}}